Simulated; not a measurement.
{"series": "on α-cristobalite SiO₂(101) with 4.9 single silanols per nm²: first a precursor of Si binds at O–H and loses NMe₂ as HNMe₂; and in this step H₂O replaces the grafted group's NMe₂ with OH, releasing HNMe₂", "what_changes": "the rest of the precursor", "about": "These values are gathered from the members' own records, and the series may have further members that aren't given here. A pair of members is compared in the methods that have both. The methods disagree on it if two put it in opposite orders, each by more than any stated margin, and it's otherwise too close to tell if one is within that margin. Signs are counted likewise. A percentage is null where the mean size is within the margin. Agreement between methods doesn't show that they're right.", "quantities": [{"quantity": "the barrier from the lowest earlier minimum on the surface to the saddle, in eV", "methods_and_checks": ["Plane-wave PAW DFT on slabs in VASP 6.6.1, with no zero-point terms. A learned potential proposed the structures, r²SCAN+rVV10 converged them, and any other method is a single point on those. This sort of step missed our check against measurements. Against 4 measured apparent activation energies, of silanes with silica's OH and of water with Al–CH₃, with zero-point terms added, r²SCAN+rVV10 was off by 0.27 eV on average (31% of their mean size), and too low in 2. On the same structures the error was 0.26 eV (30%) in HSE06-D3(BJ), 0.28 eV (33%) in rev-vdW-DF2, 0.48 eV (56%) in RPBE. Of 5 differences over 0.3 eV between those cases, r²SCAN+rVV10 had the right sign in 3, and was off by 0.45 eV (55%) on average. One reference was measured in supercritical CO₂, and one is our slope through two measured rates. No barrier of a metal precursor, or on a nitride, was checked. As a rough test of energies, one molecule's ligand exchanges in r²SCAN+rVV10 released this share of a whole cycle's measured heat, which includes the film's condensation: 72% for Al₂O₃. These checks, and any counts of repeated searches, are from calculations in our DFT code, another code. On our DFT code's structures for 81 cases, VASP's barriers and energies differed from that code's by a mean 0.016 eV in r²SCAN+rVV10 (1.4% of their mean size), by 0.009 eV or less in HSE06-D3(BJ) and RPBE (under 1%), and by 0.031 eV in rev-vdW-DF2 (3%). In the 38 quickest of 64 cases that were repeated whole, r²SCAN+rVV10's values differed by a median 0.013 eV (1%). But three of those searches ended with another path or site, and had values up to fourfold, or 1.5 eV, apart. RPBE has no dispersion term, so can put a state that dispersion binds, as it does a large adsorbed molecule, far too high. The methods' agreement is therefore also counted without it. A value “on a cluster” is a hybrid's on the slab, corrected to the named method on a cluster that is cut from it, and so isn't independent of that hybrid's."], "members": [{"member": "Si(NMe₂)₄", "r²SCAN+rVV10": 1.12, "CCSD(T) on a cluster": 1.33, "HSE06-D3(BJ)": 1.31, "rev-vdW-DF2": 1.12, "RPBE": 1.39, "ωB97M-V on a cluster": 1.29}, {"member": "SiH₂(NMe₂)₂", "r²SCAN+rVV10": 0.55, "CCSD(T) on a cluster": 0.75, "HSE06-D3(BJ)": 0.69, "rev-vdW-DF2": 0.55, "RPBE": 0.82, "ωB97M-V on a cluster": 0.71}, {"member": "SiMe(NMe₂)₃", "note": "Its own record lists a doubt.", "r²SCAN+rVV10": 0.85, "CCSD(T) on a cluster": 0.99, "HSE06-D3(BJ)": 1.01, "rev-vdW-DF2": 0.83, "RPBE": 1.08, "ωB97M-V on a cluster": 0.94}], "agreement": {"margin": 0.03, "all methods but CCSD(T) on a cluster and RPBE and ωB97M-V on a cluster": {"on_each_member's_sign": {"agree": 3, "disagree": 0}, "on_each_pair's_order": {"agree": 3, "disagree": 0}}, "all methods": {"on_each_member's_sign": {"agree": 3, "disagree": 0}, "on_each_pair's_order": {"agree": 3, "disagree": 0}}, "HSE06-D3(BJ) against r²SCAN+rVV10": {"on_each_member's_sign": {"agree": 3, "disagree": 0}, "on_each_pair's_order": {"agree": 3, "disagree": 0}, "mean_difference": 0.163, "mean_absolute_difference_as_percent_of_the_mean_size": 19.4, "mean_absolute_difference_in_changes_between_members_as_percent_of_their_mean_size": 8.8}, "rev-vdW-DF2 against r²SCAN+rVV10": {"on_each_member's_sign": {"agree": 3, "disagree": 0}, "on_each_pair's_order": {"agree": 3, "disagree": 0}, "mean_difference": -0.00667, "mean_absolute_difference_as_percent_of_the_mean_size": 0.8, "mean_absolute_difference_in_changes_between_members_as_percent_of_their_mean_size": 3.5}, "CCSD(T) on a cluster against r²SCAN+rVV10": {"on_each_member's_sign": {"agree": 3, "disagree": 0}, "on_each_pair's_order": {"agree": 3, "disagree": 0}, "mean_difference": 0.183, "mean_absolute_difference_as_percent_of_the_mean_size": 21.8, "mean_absolute_difference_in_changes_between_members_as_percent_of_their_mean_size": 12.3}, "RPBE against r²SCAN+rVV10": {"on_each_member's_sign": {"agree": 3, "disagree": 0}, "on_each_pair's_order": {"agree": 3, "disagree": 0}, "mean_difference": 0.257, "mean_absolute_difference_as_percent_of_the_mean_size": 30.6, "mean_absolute_difference_in_changes_between_members_as_percent_of_their_mean_size": 7.0}, "ωB97M-V on a cluster against r²SCAN+rVV10": {"on_each_member's_sign": {"agree": 3, "disagree": 0}, "on_each_pair's_order": {"agree": 3, "disagree": 0}, "mean_difference": 0.14, "mean_absolute_difference_as_percent_of_the_mean_size": 16.7, "mean_absolute_difference_in_changes_between_members_as_percent_of_their_mean_size": 14.0}}}, {"quantity": "the largest rise on the whole way from the reactants to the products, any desorption included, in eV", "methods_and_checks": ["Plane-wave PAW DFT on slabs in VASP 6.6.1, with no zero-point terms. A learned potential proposed the structures, r²SCAN+rVV10 converged them, and any other method is a single point on those. This sort of step missed our check against measurements. Against 4 measured apparent activation energies, of silanes with silica's OH and of water with Al–CH₃, with zero-point terms added, r²SCAN+rVV10 was off by 0.27 eV on average (31% of their mean size), and too low in 2. On the same structures the error was 0.26 eV (30%) in HSE06-D3(BJ), 0.28 eV (33%) in rev-vdW-DF2, 0.48 eV (56%) in RPBE. Of 5 differences over 0.3 eV between those cases, r²SCAN+rVV10 had the right sign in 3, and was off by 0.45 eV (55%) on average. One reference was measured in supercritical CO₂, and one is our slope through two measured rates. No barrier of a metal precursor, or on a nitride, was checked. As a rough test of energies, one molecule's ligand exchanges in r²SCAN+rVV10 released this share of a whole cycle's measured heat, which includes the film's condensation: 72% for Al₂O₃. These checks, and any counts of repeated searches, are from calculations in our DFT code, another code. On our DFT code's structures for 81 cases, VASP's barriers and energies differed from that code's by a mean 0.016 eV in r²SCAN+rVV10 (1.4% of their mean size), by 0.009 eV or less in HSE06-D3(BJ) and RPBE (under 1%), and by 0.031 eV in rev-vdW-DF2 (3%). In the 38 quickest of 64 cases that were repeated whole, r²SCAN+rVV10's values differed by a median 0.013 eV (1%). But three of those searches ended with another path or site, and had values up to fourfold, or 1.5 eV, apart. RPBE has no dispersion term, so can put a state that dispersion binds, as it does a large adsorbed molecule, far too high. The methods' agreement is therefore also counted without it. A value “on a cluster” is a hybrid's on the slab, corrected to the named method on a cluster that is cut from it, and so isn't independent of that hybrid's."], "members": [{"member": "Si(NMe₂)₄", "r²SCAN+rVV10": 1.12, "CCSD(T) on a cluster": 1.33, "HSE06-D3(BJ)": 1.31, "rev-vdW-DF2": 1.12, "RPBE": 1.39, "ωB97M-V on a cluster": 1.29}, {"member": "SiH₂(NMe₂)₂", "r²SCAN+rVV10": 0.72, "CCSD(T) on a cluster": 0.75, "HSE06-D3(BJ)": 0.69, "rev-vdW-DF2": 0.66, "RPBE": 0.82, "ωB97M-V on a cluster": 0.71}, {"member": "SiMe(NMe₂)₃", "note": "Its own record lists a doubt.", "r²SCAN+rVV10": 0.85, "CCSD(T) on a cluster": 0.99, "HSE06-D3(BJ)": 1.01, "rev-vdW-DF2": 0.83, "RPBE": 1.08, "ωB97M-V on a cluster": 0.94}], "agreement": {"margin": 0.03, "all methods but CCSD(T) on a cluster and RPBE and ωB97M-V on a cluster": {"on_each_member's_sign": {"agree": 3, "disagree": 0}, "on_each_pair's_order": {"agree": 3, "disagree": 0}}, "all methods": {"on_each_member's_sign": {"agree": 3, "disagree": 0}, "on_each_pair's_order": {"agree": 3, "disagree": 0}}, "HSE06-D3(BJ) against r²SCAN+rVV10": {"on_each_member's_sign": {"agree": 3, "disagree": 0}, "on_each_pair's_order": {"agree": 3, "disagree": 0}, "mean_difference": 0.107, "mean_absolute_difference_as_percent_of_the_mean_size": 14.1, "mean_absolute_difference_in_changes_between_members_as_percent_of_their_mean_size": 55.0}, "rev-vdW-DF2 against r²SCAN+rVV10": {"on_each_member's_sign": {"agree": 3, "disagree": 0}, "on_each_pair's_order": {"agree": 3, "disagree": 0}, "mean_difference": -0.0267, "mean_absolute_difference_as_percent_of_the_mean_size": 3.0, "mean_absolute_difference_in_changes_between_members_as_percent_of_their_mean_size": 15.0}, "CCSD(T) on a cluster against r²SCAN+rVV10": {"on_each_member's_sign": {"agree": 3, "disagree": 0}, "on_each_pair's_order": {"agree": 3, "disagree": 0}, "mean_difference": 0.127, "mean_absolute_difference_as_percent_of_the_mean_size": 14.1, "mean_absolute_difference_in_changes_between_members_as_percent_of_their_mean_size": 45.0}, "RPBE against r²SCAN+rVV10": {"on_each_member's_sign": {"agree": 3, "disagree": 0}, "on_each_pair's_order": {"agree": 3, "disagree": 0}, "mean_difference": 0.2, "mean_absolute_difference_as_percent_of_the_mean_size": 22.3, "mean_absolute_difference_in_changes_between_members_as_percent_of_their_mean_size": 42.5}, "ωB97M-V on a cluster against r²SCAN+rVV10": {"on_each_member's_sign": {"agree": 3, "disagree": 0}, "on_each_pair's_order": {"agree": 3, "disagree": 0}, "mean_difference": 0.0833, "mean_absolute_difference_as_percent_of_the_mean_size": 10.0, "mean_absolute_difference_in_changes_between_members_as_percent_of_their_mean_size": 45.0}}}, {"quantity": "the saddle's energy from the gas, in eV", "methods_and_checks": ["Plane-wave PAW DFT on slabs in VASP 6.6.1, with no zero-point terms. A learned potential proposed the structures, r²SCAN+rVV10 converged them, and any other method is a single point on those. This sort of step missed our check against measurements. Against 4 measured apparent activation energies, of silanes with silica's OH and of water with Al–CH₃, with zero-point terms added, r²SCAN+rVV10 was off by 0.27 eV on average (31% of their mean size), and too low in 2. On the same structures the error was 0.26 eV (30%) in HSE06-D3(BJ), 0.28 eV (33%) in rev-vdW-DF2, 0.48 eV (56%) in RPBE. Of 5 differences over 0.3 eV between those cases, r²SCAN+rVV10 had the right sign in 3, and was off by 0.45 eV (55%) on average. One reference was measured in supercritical CO₂, and one is our slope through two measured rates. No barrier of a metal precursor, or on a nitride, was checked. As a rough test of energies, one molecule's ligand exchanges in r²SCAN+rVV10 released this share of a whole cycle's measured heat, which includes the film's condensation: 72% for Al₂O₃. These checks, and any counts of repeated searches, are from calculations in our DFT code, another code. On our DFT code's structures for 81 cases, VASP's barriers and energies differed from that code's by a mean 0.016 eV in r²SCAN+rVV10 (1.4% of their mean size), by 0.009 eV or less in HSE06-D3(BJ) and RPBE (under 1%), and by 0.031 eV in rev-vdW-DF2 (3%). In the 38 quickest of 64 cases that were repeated whole, r²SCAN+rVV10's values differed by a median 0.013 eV (1%). But three of those searches ended with another path or site, and had values up to fourfold, or 1.5 eV, apart. RPBE has no dispersion term, so can put a state that dispersion binds, as it does a large adsorbed molecule, far too high. The methods' agreement is therefore also counted without it. A value “on a cluster” is a hybrid's on the slab, corrected to the named method on a cluster that is cut from it, and so isn't independent of that hybrid's."], "members": [{"member": "Si(NMe₂)₄", "r²SCAN+rVV10": 0.39, "CCSD(T) on a cluster": 0.66, "HSE06-D3(BJ)": 0.61, "rev-vdW-DF2": 0.45, "RPBE": 1.06, "ωB97M-V on a cluster": 0.62}, {"member": "SiH₂(NMe₂)₂", "r²SCAN+rVV10": -0.16, "CCSD(T) on a cluster": 0.06, "HSE06-D3(BJ)": -0.01, "rev-vdW-DF2": -0.1, "RPBE": 0.45, "ωB97M-V on a cluster": 0.01}, {"member": "SiMe(NMe₂)₃", "note": "Its own record lists a doubt.", "r²SCAN+rVV10": 0.08, "CCSD(T) on a cluster": 0.27, "HSE06-D3(BJ)": 0.26, "rev-vdW-DF2": 0.13, "RPBE": 0.75, "ωB97M-V on a cluster": 0.22}], "agreement": {"margin": 0.03, "all methods but CCSD(T) on a cluster and RPBE and ωB97M-V on a cluster": {"on_each_member's_sign": {"agree": 2, "disagree": 0, "too_close_to_tell": 1}, "on_each_pair's_order": {"agree": 3, "disagree": 0}}, "all methods": {"on_each_member's_sign": {"agree": 2, "disagree": 1}, "on_each_pair's_order": {"agree": 3, "disagree": 0}}, "HSE06-D3(BJ) against r²SCAN+rVV10": {"on_each_member's_sign": {"agree": 2, "disagree": 0, "too_close_to_tell": 1}, "on_each_pair's_order": {"agree": 3, "disagree": 0}, "mean_difference": 0.183, "mean_absolute_difference_as_percent_of_the_mean_size": 87.3, "mean_absolute_difference_in_changes_between_members_as_percent_of_their_mean_size": 12.7}, "rev-vdW-DF2 against r²SCAN+rVV10": {"on_each_member's_sign": {"agree": 3, "disagree": 0}, "on_each_pair's_order": {"agree": 3, "disagree": 0}, "mean_difference": 0.0567, "mean_absolute_difference_as_percent_of_the_mean_size": 27.0, "mean_absolute_difference_in_changes_between_members_as_percent_of_their_mean_size": 1.8}, "CCSD(T) on a cluster against r²SCAN+rVV10": {"on_each_member's_sign": {"agree": 2, "disagree": 1}, "on_each_pair's_order": {"agree": 3, "disagree": 0}, "mean_difference": 0.227, "mean_absolute_difference_as_percent_of_the_mean_size": 107.9, "mean_absolute_difference_in_changes_between_members_as_percent_of_their_mean_size": 14.5}, "RPBE against r²SCAN+rVV10": {"on_each_member's_sign": {"agree": 2, "disagree": 1}, "on_each_pair's_order": {"agree": 3, "disagree": 0}, "mean_difference": 0.65, "mean_absolute_difference_as_percent_of_the_mean_size": 309.5, "mean_absolute_difference_in_changes_between_members_as_percent_of_their_mean_size": 10.9}, "ωB97M-V on a cluster against r²SCAN+rVV10": {"on_each_member's_sign": {"agree": 2, "disagree": 0, "too_close_to_tell": 1}, "on_each_pair's_order": {"agree": 3, "disagree": 0}, "mean_difference": 0.18, "mean_absolute_difference_as_percent_of_the_mean_size": 85.7, "mean_absolute_difference_in_changes_between_members_as_percent_of_their_mean_size": 16.4}}}, {"quantity": "the adsorption energy, in eV", "methods_and_checks": ["Plane-wave PAW DFT on slabs in VASP 6.6.1, with no zero-point terms. A learned potential proposed the structures, r²SCAN+rVV10 converged them, and any other method is a single point on those. This sort of step missed our check against measurements. Against 4 measured apparent activation energies, of silanes with silica's OH and of water with Al–CH₃, with zero-point terms added, r²SCAN+rVV10 was off by 0.27 eV on average (31% of their mean size), and too low in 2. On the same structures the error was 0.26 eV (30%) in HSE06-D3(BJ), 0.28 eV (33%) in rev-vdW-DF2, 0.48 eV (56%) in RPBE. Of 5 differences over 0.3 eV between those cases, r²SCAN+rVV10 had the right sign in 3, and was off by 0.45 eV (55%) on average. One reference was measured in supercritical CO₂, and one is our slope through two measured rates. No barrier of a metal precursor, or on a nitride, was checked. As a rough test of energies, one molecule's ligand exchanges in r²SCAN+rVV10 released this share of a whole cycle's measured heat, which includes the film's condensation: 72% for Al₂O₃. These checks, and any counts of repeated searches, are from calculations in our DFT code, another code. On our DFT code's structures for 81 cases, VASP's barriers and energies differed from that code's by a mean 0.016 eV in r²SCAN+rVV10 (1.4% of their mean size), by 0.009 eV or less in HSE06-D3(BJ) and RPBE (under 1%), and by 0.031 eV in rev-vdW-DF2 (3%). In the 38 quickest of 64 cases that were repeated whole, r²SCAN+rVV10's values differed by a median 0.013 eV (1%). But three of those searches ended with another path or site, and had values up to fourfold, or 1.5 eV, apart. RPBE has no dispersion term, so can put a state that dispersion binds, as it does a large adsorbed molecule, far too high. The methods' agreement is therefore also counted without it. A value “on a cluster” is a hybrid's on the slab, corrected to the named method on a cluster that is cut from it, and so isn't independent of that hybrid's."], "members": [{"member": "Si(NMe₂)₄", "r²SCAN+rVV10": -0.73, "CCSD(T) on a cluster": -0.67, "HSE06-D3(BJ)": -0.7, "rev-vdW-DF2": -0.67, "RPBE": -0.33, "ωB97M-V on a cluster": -0.67}, {"member": "SiH₂(NMe₂)₂", "r²SCAN+rVV10": -0.71, "CCSD(T) on a cluster": -0.69, "HSE06-D3(BJ)": -0.69, "rev-vdW-DF2": -0.65, "RPBE": -0.37, "ωB97M-V on a cluster": -0.69}, {"member": "SiMe(NMe₂)₃", "note": "Its own record lists a doubt.", "r²SCAN+rVV10": -0.77, "CCSD(T) on a cluster": -0.72, "HSE06-D3(BJ)": -0.74, "rev-vdW-DF2": -0.7, "RPBE": -0.33, "ωB97M-V on a cluster": -0.72}], "agreement": {"margin": 0.03, "all methods but CCSD(T) on a cluster and RPBE and ωB97M-V on a cluster": {"on_each_member's_sign": {"agree": 3, "disagree": 0}, "on_each_pair's_order": {"agree": 1, "disagree": 0, "too_close_to_tell": 2}}, "all methods": {"on_each_member's_sign": {"agree": 3, "disagree": 0}, "on_each_pair's_order": {"agree": 0, "disagree": 1, "too_close_to_tell": 2}}, "HSE06-D3(BJ) against r²SCAN+rVV10": {"on_each_member's_sign": {"agree": 3, "disagree": 0}, "on_each_pair's_order": {"agree": 2, "disagree": 0, "too_close_to_tell": 1}, "mean_difference": 0.0267, "mean_absolute_difference_as_percent_of_the_mean_size": 3.6, "mean_absolute_difference_in_changes_between_members_as_percent_of_their_mean_size": 16.7}, "rev-vdW-DF2 against r²SCAN+rVV10": {"on_each_member's_sign": {"agree": 3, "disagree": 0}, "on_each_pair's_order": {"agree": 1, "disagree": 0, "too_close_to_tell": 2}, "mean_difference": 0.0633, "mean_absolute_difference_as_percent_of_the_mean_size": 8.6, "mean_absolute_difference_in_changes_between_members_as_percent_of_their_mean_size": 16.7}, "CCSD(T) on a cluster against r²SCAN+rVV10": {"on_each_member's_sign": {"agree": 3, "disagree": 0}, "on_each_pair's_order": {"agree": 1, "disagree": 0, "too_close_to_tell": 2}, "mean_difference": 0.0433, "mean_absolute_difference_as_percent_of_the_mean_size": 5.9, "mean_absolute_difference_in_changes_between_members_as_percent_of_their_mean_size": 66.7}, "RPBE against r²SCAN+rVV10": {"on_each_member's_sign": {"agree": 3, "disagree": 0}, "on_each_pair's_order": {"agree": 0, "disagree": 1, "too_close_to_tell": 2}, "mean_difference": 0.393, "mean_absolute_difference_as_percent_of_the_mean_size": 53.4, "mean_absolute_difference_in_changes_between_members_as_percent_of_their_mean_size": 166.7}, "ωB97M-V on a cluster against r²SCAN+rVV10": {"on_each_member's_sign": {"agree": 3, "disagree": 0}, "on_each_pair's_order": {"agree": 1, "disagree": 0, "too_close_to_tell": 2}, "mean_difference": 0.0433, "mean_absolute_difference_as_percent_of_the_mean_size": 5.9, "mean_absolute_difference_in_changes_between_members_as_percent_of_their_mean_size": 66.7}}}, {"quantity": "the reaction energy, in eV", "methods_and_checks": ["Plane-wave PAW DFT on slabs in VASP 6.6.1, with no zero-point terms. A learned potential proposed the structures, r²SCAN+rVV10 converged them, and any other method is a single point on those. This sort of step missed our check against measurements. Against 4 measured apparent activation energies, of silanes with silica's OH and of water with Al–CH₃, with zero-point terms added, r²SCAN+rVV10 was off by 0.27 eV on average (31% of their mean size), and too low in 2. On the same structures the error was 0.26 eV (30%) in HSE06-D3(BJ), 0.28 eV (33%) in rev-vdW-DF2, 0.48 eV (56%) in RPBE. Of 5 differences over 0.3 eV between those cases, r²SCAN+rVV10 had the right sign in 3, and was off by 0.45 eV (55%) on average. One reference was measured in supercritical CO₂, and one is our slope through two measured rates. No barrier of a metal precursor, or on a nitride, was checked. As a rough test of energies, one molecule's ligand exchanges in r²SCAN+rVV10 released this share of a whole cycle's measured heat, which includes the film's condensation: 72% for Al₂O₃. These checks, and any counts of repeated searches, are from calculations in our DFT code, another code. On our DFT code's structures for 81 cases, VASP's barriers and energies differed from that code's by a mean 0.016 eV in r²SCAN+rVV10 (1.4% of their mean size), by 0.009 eV or less in HSE06-D3(BJ) and RPBE (under 1%), and by 0.031 eV in rev-vdW-DF2 (3%). In the 38 quickest of 64 cases that were repeated whole, r²SCAN+rVV10's values differed by a median 0.013 eV (1%). But three of those searches ended with another path or site, and had values up to fourfold, or 1.5 eV, apart. RPBE has no dispersion term, so can put a state that dispersion binds, as it does a large adsorbed molecule, far too high. The methods' agreement is therefore also counted without it. A value “on a cluster” is a hybrid's on the slab, corrected to the named method on a cluster that is cut from it, and so isn't independent of that hybrid's."], "members": [{"member": "Si(NMe₂)₄", "r²SCAN+rVV10": -0.63, "HSE06-D3(BJ)": -0.58, "rev-vdW-DF2": -0.53, "RPBE": -1.08}, {"member": "SiH₂(NMe₂)₂", "r²SCAN+rVV10": -0.47, "HSE06-D3(BJ)": -0.42, "rev-vdW-DF2": -0.38, "RPBE": -0.67}, {"member": "SiMe(NMe₂)₃", "note": "Its own record lists a doubt.", "r²SCAN+rVV10": -0.63, "HSE06-D3(BJ)": -0.57, "rev-vdW-DF2": -0.53, "RPBE": -0.79}], "agreement": {"margin": 0.03, "all methods but RPBE": {"on_each_member's_sign": {"agree": 3, "disagree": 0}, "on_each_pair's_order": {"agree": 2, "disagree": 0, "too_close_to_tell": 1}}, "all methods": {"on_each_member's_sign": {"agree": 3, "disagree": 0}, "on_each_pair's_order": {"agree": 2, "disagree": 0, "too_close_to_tell": 1}}, "HSE06-D3(BJ) against r²SCAN+rVV10": {"on_each_member's_sign": {"agree": 3, "disagree": 0}, "on_each_pair's_order": {"agree": 2, "disagree": 0, "too_close_to_tell": 1}, "mean_difference": 0.0533, "mean_absolute_difference_as_percent_of_the_mean_size": 9.2, "mean_absolute_difference_in_changes_between_members_as_percent_of_their_mean_size": 6.3}, "rev-vdW-DF2 against r²SCAN+rVV10": {"on_each_member's_sign": {"agree": 3, "disagree": 0}, "on_each_pair's_order": {"agree": 2, "disagree": 0, "too_close_to_tell": 1}, "mean_difference": 0.0967, "mean_absolute_difference_as_percent_of_the_mean_size": 16.8, "mean_absolute_difference_in_changes_between_members_as_percent_of_their_mean_size": 6.3}, "RPBE against r²SCAN+rVV10": {"on_each_member's_sign": {"agree": 3, "disagree": 0}, "on_each_pair's_order": {"agree": 2, "disagree": 0, "too_close_to_tell": 1}, "mean_difference": -0.27, "mean_absolute_difference_as_percent_of_the_mean_size": 46.8, "mean_absolute_difference_in_changes_between_members_as_percent_of_their_mean_size": 181.2}}}]}